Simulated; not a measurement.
{"formula": "HgNiPaSe3", "space_group": "P-1", "property": "effective masses", "method": {"name": "r²SCAN+rVV10 without spin–orbit coupling or phonons, as the bare bands' conductivity masses, averaged over each edge's carriers at 300 K", "program": "The DFT code and BoltzTraP2 26.3.1"}, "notes": ["A carrier's mass is the harmonic mean over directions.", "The distance to the next band is the least at one k-point, among the states within 0.1 eV of the edge.", "The moments are held in their order, which a real crystal may have lost at 300 K. Another order, even of nearly the same energy, can halve or double a heavy mass.", "Values are capped at 50 mₑ. A heavier mass is only rough, and the interpolation's noise can make it far too light.", "In reality an actinide's 5f bands are much changed by spin–orbit coupling and by correlation, which are left out, so the figures for any edge that is made of them are only a rough guide.", "The remaining notes are on the crystal's structure and ground state.", "Few compounds of Pa have been made, so a missing competing phase is likelier than usual.", "r²SCAN's large moments can open a gap in a chalcogenide or pnictide of Fe, Co or Ni that is really a metal, as FeSe is, though a real gap may also be over twice as wide.", "r²SCAN+rVV10 can choose the wrong magnetic order, or give one to a crystal that really has none."], "caution": "Some of these results are doubtful; see the notes after them.", "values": {"electron_mass_mₑ": 3.1, "electron_masses_by_direction_mₑ": {"at 13° from b": 1.6, "at 13° from the normal to the bc plane": 3.2, "at 3° from the normal to the ab plane": "over 50"}, "electron_density_of_states_mass_mₑ": 4.1, "effective_density_of_conduction_states_at_300_K_per_cm3": 2.1e+20, "distance_to_the_next_conduction_band_of_its_spin_eV": 0.04, "hole_mass_mₑ": 2.5, "hole_masses_by_direction_mₑ": {"at 6° from [110]": 1.3, "at 19° from the normal to the bc plane": 3.1, "at 6° from the normal to the ab plane": 14}, "hole_density_of_states_mass_mₑ": 4.9, "effective_density_of_valence_states_at_300_K_per_cm3": 2.8e+20, "distance_to_the_next_valence_band_of_its_spin_eV": 0.03}, "structure": {"cell": {"a": 3.97, "b": 9.58, "c": 9.731, "alpha": 65.58, "beta": 89.46, "gamma": 89.69}, "sites": [["Hg", "2i", 0.2402, 0.2374, 0.2881], ["Ni", "2i", 0.2223, 0.5843, 0.4192], ["Pa", "2i", 0.2523, 0.1713, 0.811], ["Se", "2i", 0.2454, 0.8525, 0.3739], ["Se", "2i", 0.2521, 0.8438, 0.9742], ["Se", "2i", 0.2673, 0.4818, 0.6869]], "relaxed_in": "r²SCAN+rVV10", "starting_structure": "a calculated one from the Alexandria database"}, "ground_state": {"method": "r²SCAN+rVV10", "program": "dft", "energy_above_hull_meV_per_atom": 103, "magnetic_order": "antiferromagnetic"}, "notes_on_the_results": {"notes": ["Electrons: 1.60 mₑ at 13° from b, 3.20 at 13° from the normal to the bc plane and 53 at 3° from the normal to the ab plane, with a harmonic mean of 3.13. Their density-of-states mass, with all bands and valleys, is 4.12 mₑ. At the edge's own wavevector, the next band of its spin lies 0.09 eV higher. Among the states within 0.1 eV of the edge, that vertical distance falls to about 0.04 eV.", "The gap of these bands, 0.31 eV, is well under HSE06's, 1.17, but HSE06 can overstate the gaps of such compounds, so either may be the nearer.", "The real crystal may be a metal, without these band edges.", "The magnetic cell is twice as large as the crystal's primitive cell. That folds the bands, so the next band can be the same one, brought from another wavevector.", "The remaining notes are on the crystal's structure and ground state.", "The crystal's relaxation began in space group P2_1/m with 12 atoms in the primitive cell, and didn't keep that symmetry.", "Against the structure on which the magnetic orders were first compared, the lowest one's relaxation strains the crystal by up to 1.6% and shifts atoms by up to 0.11 Å.", "The ground state's band edges weren't searched for again with spin–orbit coupling, so its gap with that may be too wide."], "on_the_method": {"known_error": "We have no test on magnets or on bands as narrow as its electrons', whose masses depend strongly on the functional, and whose real carriers often hop as small polarons."}}, "run_times": {"this_property": ["r²SCAN+rVV10 single point with band energies, 6 runs (24 atoms, 64 k-points, spin-polarised): from 95 s (bands at 1 k-point) to 14 min (bands at 320 k-points) on 16 vCPUs, summing to 37 min.", "BoltzTraP2, band interpolation and Boltzmann transport (24 atoms, 26 bands, 573 irreducible k-points): 9 s on 4 vCPUs (AMD EPYC).", "Together these used 9.8 vCPU-hours."]}}